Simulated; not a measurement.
{"formula": "NaLaCdCl6", "space_group": "P-31c", "property": "electric field gradients and quadrupole couplings", "method": {"name": "r²SCAN+rVV10", "program": "dft", "known_error": "In our tests on 74 crystals, 83 quadrupole couplings of various elements lay typically 10% from the measured ones, and within 25% four times in five, though small ones can be far off."}, "notes": ["The gradients are for atoms at rest. Vzz is the tensor's principal value of largest size. A coupling is the size of eQVzz/h, for the isotope's tabulated quadrupole moment Q (Stone, IAEA, INDC(NDS)-0833, 2021).", "The remaining notes are on the crystal's structure and ground state.", "The gap of a halide in r²SCAN+rVV10 is typically 25 to 35% too narrow, by our tests."], "caution": "Some of these results are doubtful; see the notes after them.", "structure": {"cell": {"a": 6.889, "c": 12.048}, "sites": [["Na", "2b", 0, 0, 0], ["La", "2c", "1/3", "2/3", 0.25], ["Cd", "2d", "2/3", "1/3", 0.25], ["Cl", "12i", 0.0185, 0.353, 0.6253]], "relaxed_in": "r²SCAN+rVV10", "starting_structure": "a calculated one from the Alexandria database"}, "values": {"sites": {"Na": {"Vzz_1e21_V_per_m2": 0.089, "asymmetry": 0.0, "isotope": "23Na", "quadrupole_coupling_size_MHz": 0.224, "highest_NQR_line_MHz": 0.112}, "La": {"Vzz_1e21_V_per_m2": 4.9, "asymmetry": 0.0, "isotope": "139La", "quadrupole_coupling_size_MHz": 24.4, "highest_NQR_line_MHz": 5.23}, "Cd": {"Vzz_1e21_V_per_m2": 0.31, "asymmetry": 0.0}, "Cl": {"Vzz_1e21_V_per_m2": 5.92, "asymmetry": 0.99, "isotope": "35Cl", "quadrupole_coupling_size_MHz": 11.7, "highest_NQR_line_MHz": 6.74}}}, "ground_state": {"method": "r²SCAN+rVV10", "program": "dft", "energy_above_hull_meV_per_atom": 74, "magnetic_order": "none"}, "notes_on_the_results": {"notes": ["By Löwdin's projections, Cl's p orbital along the axis of Vzz holds 1.83 electrons, and the two across it 1.87 each on average. These counts move charge from anions to cations, so they compare only between sites with like neighbours, and to about 0.03 electron. In our tests an imbalance of under 0.2 electron followed the gradient poorly.", "Where the asymmetry is near 1, Vzz's sign and axis say little."]}, "run_times": {"this_property": ["r²SCAN+rVV10 single point with electric field gradients (18 atoms, 75 k-points): 39 s on 4 vCPUs (Intel Xeon).", "r²SCAN+rVV10 single point (18 atoms, 75 k-points): 69 s on 4 vCPUs (Intel Xeon).", "Together these used 7.2 vCPU-minutes."]}}